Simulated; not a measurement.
{"property": "core-level binding energies and their shifts (XPS)", "surface": "Si(100)-(2×1), with one F on each dimer atom", "species": "HfCp(NMe2)3 ((cyclopentadienyl)tris(dimethylamido)hafnium), after a reaction on the surface. It is split into C9H17FHfN2 (with F from the slab, with no bond to the surface) and C2H6N (bonded to the surface's Si). Within the adsorbate 1 Hf–N bond opened. Within the slab 1 Si–F bond opened.", "structure_from": "r²SCAN+rVV10 in our DFT code relaxed it, after a search with a learned potential. That search was for the whole adsorbate and met this product on the way, so other products may lie lower, and the barrier to it wasn't calculated. In that functional it lies at -1.81 eV from the clean slab and the free adsorbate.", "series": ["Core levels of the products of the adsorption of compounds of Hf on Si(100)-(2×1), with one F on each dimer atom, changing the ligands", "Core levels of the products of the adsorption of HfCp(NMe2)3 on Si(100), changing how the surface is ended"], "slab": "The slab was cut from the bulk crystal, with 7 atomic layers and an H-capped back. The lowest 2 layers and their H are held. Here its cell has 56 Si, 39 H, 8 F, Hf, 11 C and 3 N in all, on 1.18 nm², which makes 0.85 of the added species per nm².", "definition": "A binding energy is the energy that takes one electron out of that atom's core shell, with the other electrons relaxed and the nuclei held, as in the main line of an X-ray photoelectron spectrum (XPS). It counts from the clean face's vacuum level, with the substrate's own lines held where they are on the clean face, as spectra are aligned in practice. A measured spectrum counts from the sample's Fermi level, and so lies several eV lower, so it's the distances between the lines here, the substrate's included, that compare with one. A shift is this line less the other, so that a positive one is a higher binding energy. Its initial-state part is the change in the depth of the shell's Kohn–Sham level without a hole, and its final-state part is the rest, which is negative where the hole is better screened. Satellites, multiplets and vibrations are left out.", "method": "Plane-wave PAW DFT in VASP 6.6.1, in r²SCAN, HSE06 and PBEsol, all on that one structure, with a cutoff of 450 eV, real-space projectors, Gaussian smearing of 0.05 eV, a shifted 2×2 mesh, and the Coulomb kernel cut off across the vacuum. The PAW files are Si_GW, H, F, Hf_sv_GW, C and N_GW. Each energy is the difference of two self-consistent total energies, with and without the hole (ΔSCF). The hole is spherical and has no spin, and the rest of the core is frozen. The runs have no spin. The electron leaves the slab. Our own classical correction turns the thin slab, with a hole in every cell, into a thick solid with one hole. It treats the hole as a charge in a layered dielectric (after Komsa and Pasquarello, Phys. Rev. Lett. 110, 095505, 2013), whose permittivity is the slab's own answer to a field in r²SCAN. With a hole the bands' fillings are held, with few or no empty bands, so VASP's warnings of too few bands and of their order are expected. The energy is minimised until a step gains under 3 meV, or for at most 16 steps (twice, if those still gain over 30), in PBEsol from the ground state's orbitals, and then in each other functional from the last one's. That aims at the state which grows out of the ground state, though where the hole pulls an empty level down, electrons can drift into it. HSE06 took one point of that mesh, plus r²SCAN's change from there to the whole mesh. Charges are Bader's, from critic2, and count the hole's own. They're only a rough guide to a shift, since a hole makes its atom's basin swell, and the border between two atoms of one element moves easily. So a species' gain of Bader electrons overstates what the hole draws from the slab, most of all where its atom is bonded to the surface. A bond here is a distance within about 0.4 Å of the sum of two covalent radii.", "scale": "The calculation gives only differences, so each functional is made to match one measured line of each element, which no shift depends on: Hf 4f7/2 at 14.2 eV from the Fermi level in hafnium (as given by the X-Ray Data Booklet), with HSE06 made to match r²SCAN on HfCl4 gas instead; N 1s at 405.52 eV in NH3 gas (as given by Jana and Herbert, 2023); C 1s at 290.84 eV in CH4 gas (as given by Wang and Chong, 2025); Si 2p3/2 at 107.1 eV in SiH4 gas (our estimate from the 107.3 eV that Ozaki et al., 2016 give for Si 2p, which we take for the doublet's centre); F 1s at 694.31 eV in HF gas (as given by Beach, 1985). ", "known_errors": "Our lab check was on bare and ended faces of Si, Ge, diamond and SiC, small organic molecules on Si and Ge, and bare III–V faces. r²SCAN missed 31 measured shifts between two lines of one element in one sample by 0.12 eV on average, or 25% of their mean size (HSE06 by 0.12 eV and PBEsol by 0.14 eV), and by 0.6 at most, and had the right sign in 24 of the 25 of 0.2 eV or more. It missed 6 distances between lines of unlike elements by 0.17 eV on average, or 0.06% (HSE06 by 0.16 eV and PBEsol by 0.24 eV), and by 0.3 at most. In a change of those from one species or surface to another it missed by 0.23 eV, or 25% of the changes' mean size. That met our own marks. It had no case like this one, with such a species on this sort of substrate, so these values' errors may be larger. A transition metal's own line in a compound is less sure: r²SCAN missed 6 measured shifts of Ti, Cr, Fe and Co between gases by 0.45 eV on average, or 18% (HSE06 by 0.30 eV). The scale of Hf is set in a metallic crystal, and carries over to other materials less well. On such scales r²SCAN's binding energies of gases were off from measurements by -0.1 to +0.1 eV for Sn, -1.2 to -0.3 eV for Ti, -1.1 to -0.3 eV for Cr, +0.3 to +0.4 eV for Fe and +0.2 to +0.9 eV for Co (at most 0.3%), and no other element was tested. A distance between such a line and another element's has that error too, and shifts between like compounds should be surer. On the molecules by which we chose the PAW files, r²SCAN's shifts differed on average from those of all-electron PySCF, whose whole core relaxes, by 0.04 eV for Hf (2%; 3 molecules; 0.25 eV in the final-state part alone), 0.04 eV for N (1%; 8 molecules; 0.02 eV in the final-state part alone), 0.05 eV for C (1%; 10 molecules; 0.03 eV in the final-state part alone), 0.18 eV for Si (7%; 6 molecules; 0.11 eV in the final-state part alone) and 0.03 eV for F (3%; 8 molecules; 0.01 eV in the final-state part alone). In tests on a few insulators and semiconductors, a line moved by 0.03 eV on average and 0.16 at most with the holes twice as far apart, at the same coverage (21 holes, in PBEsol); by 0.03 eV on average and 0.10 at most with a thicker slab (9 holes, in PBEsol); by 0.01 eV on average and 0.08 at most with a finer k-mesh (15 holes, in PBEsol); by 0.03 eV on average and 0.13 at most with a cutoff of 600 eV and exact projectors (9 holes, in r²SCAN). No shift of a surface species from a free molecule was checked against measurements, and such a one also has the error of the face's vacuum level. The lines are for this coverage, and include the field of the species in the other cells. In three PBEsol tests outside metals, a quarter of the coverage moved a line by 0.14 to 0.37 eV, or 14 to 27% of the species' change to the vacuum level. A line also depends on its structure: bonds 0.02 Å shorter moved one molecule's Hf 4f by 0.22 eV.", "substrate": {"about": "Its own lines are of a hole on one atom near the clean slab's middle, which is only 6 Å under its outermost atoms, moved by their initial-state shifts to the mean of that element's atoms there.", "binding_energy_eV": {"Si 2p3/2": {"r²SCAN": 105.54, "HSE06": 105.72, "PBEsol": 105.63}}, "standard_deviation_of_those_atoms'_levels_in_r²SCAN_eV": {"Si": 0.11}, "electronic_permittivity_in_the_slab's_middle_in_r²SCAN": 11.3, "change_of_the_vacuum_level_from_the_clean_face's_in_r²SCAN_eV": -1.32}, "lines": [{"line": "Hf 4f7/2", "atom": "Hf1", "which_is": "Hf in C9H17HfN2, bonded to 2 N and 5 C, and to F of the surface", "atoms_like_it_with_itself": 1, "bond_lengths_ang": {"N": [2.01, 2.04], "C": [2.48, 2.49, 2.52, 2.52, 2.55], "surface F": [1.99]}, "height_over_the_clean_face's_outermost_heavy_atom_ang": 2.5, "binding_energy_eV": {"r²SCAN": 21.5, "HSE06": 21.45, "PBEsol": 21.18}, "shifts": [{"from": "free HfCp(NMe2)3's Hf bonded to 3 N and 5 C", "eV": {"r²SCAN": 1.05, "HSE06": 1.06, "PBEsol": 1.01}, "initial-state_part_in_r²SCAN_eV": 1.84, "final-state_part_in_r²SCAN_eV": -0.79}], "in_r²SCAN": {"bader_charge_without_and_with_the_hole_e": [2.35, 2.33], "species'_gain_of_bader_electrons_with_the_hole": 0.17, "correction_for_the_hole's_images_already_included_eV": 3.43}}, {"line": "N 1s", "atom": "N2", "which_is": "N in C2H6N, bonded to 2 C, and to Si of the surface", "atoms_like_it_with_itself": 1, "bond_lengths_ang": {"C": [1.45, 1.46], "surface Si": [1.71]}, "height_over_the_clean_face's_outermost_heavy_atom_ang": 0.2, "binding_energy_eV": {"r²SCAN": 403.99, "HSE06": 404.03, "PBEsol": 404.09}, "shifts": [{"from": "free HfCp(NMe2)3's N bonded to 2 C and Hf (the mean of 3 such atoms, at 402.88 eV in r²SCAN, which lie from 402.71 to 402.98)", "eV": {"r²SCAN": 1.11, "HSE06": 1.16, "PBEsol": 1.01}, "initial-state_part_in_r²SCAN_eV": 2.44, "final-state_part_in_r²SCAN_eV": -1.33}], "in_r²SCAN": {"bader_charge_without_and_with_the_hole_e": [-1.59, -1.35], "species'_gain_of_bader_electrons_with_the_hole": 0.22, "correction_for_the_hole's_images_already_included_eV": 2.95}}, {"line": "C 1s", "atom": "C3", "which_is": "C in C2H6N, bonded to 3 H and N", "atoms_like_it_with_itself": 2, "bond_lengths_ang": {"H": [1.09, 1.1, 1.1], "N": [1.46]}, "height_over_the_clean_face's_outermost_heavy_atom_ang": 1.2, "binding_energy_eV": {"r²SCAN": 291.14, "HSE06": 291.16, "PBEsol": 291.06}, "shifts": [{"from": "free HfCp(NMe2)3's C bonded to 3 H and N", "eV": {"r²SCAN": 0.39, "HSE06": 0.4, "PBEsol": 0.33}, "initial-state_part_in_r²SCAN_eV": 1.7, "final-state_part_in_r²SCAN_eV": -1.31}], "in_r²SCAN": {"bader_charge_without_and_with_the_hole_e": [0.41, -0.77], "species'_gain_of_bader_electrons_with_the_hole": 0.16, "range_of_the_like_atoms'_initial-state_shifts_from_this_one_eV": [0.0, 0.05], "correction_for_the_hole's_images_already_included_eV": 3.1}}, {"line": "N 1s", "atom": "N4", "which_is": "N in C9H17HfN2, bonded to 2 C and Hf", "atoms_like_it_with_itself": 2, "bond_lengths_ang": {"C": [1.45, 1.45], "Hf": [2.04]}, "height_over_the_clean_face's_outermost_heavy_atom_ang": 3.7, "binding_energy_eV": {"r²SCAN": 403.44, "HSE06": 403.47, "PBEsol": 403.6}, "shifts": [{"from": "free HfCp(NMe2)3's N bonded to 2 C and Hf (the mean of 3 such atoms, at 402.88 eV in r²SCAN, which lie from 402.71 to 402.98)", "eV": {"r²SCAN": 0.56, "HSE06": 0.6, "PBEsol": 0.52}, "initial-state_part_in_r²SCAN_eV": 1.43, "final-state_part_in_r²SCAN_eV": -0.87}], "in_r²SCAN": {"bader_charge_without_and_with_the_hole_e": [-1.3, -1.2], "species'_gain_of_bader_electrons_with_the_hole": 0.13, "range_of_the_like_atoms'_initial-state_shifts_from_this_one_eV": [0.0, 0.19], "correction_for_the_hole's_images_already_included_eV": 3.53}}, {"line": "C 1s", "atom": "C5", "which_is": "C in C9H17HfN2, bonded to H, 2 C and Hf", "atoms_like_it_with_itself": 5, "bond_lengths_ang": {"H": [1.08], "C": [1.41, 1.42], "Hf": [2.52]}, "height_over_the_clean_face's_outermost_heavy_atom_ang": 4.0, "binding_energy_eV": {"r²SCAN": 290.41, "HSE06": 290.52, "PBEsol": 290.44}, "shifts": [{"from": "free HfCp(NMe2)3's C bonded to H, 2 C and Hf", "eV": {"r²SCAN": 0.48, "HSE06": 0.49, "PBEsol": 0.46}, "initial-state_part_in_r²SCAN_eV": 1.37, "final-state_part_in_r²SCAN_eV": -0.89}], "in_r²SCAN": {"bader_charge_without_and_with_the_hole_e": [-0.18, -1.26], "species'_gain_of_bader_electrons_with_the_hole": 0.12, "range_of_the_like_atoms'_initial-state_shifts_from_this_one_eV": [-0.04, 0.04], "correction_for_the_hole's_images_already_included_eV": 3.5}}, {"line": "C 1s", "atom": "C6", "which_is": "C in C9H17HfN2, bonded to 3 H and N", "atoms_like_it_with_itself": 4, "bond_lengths_ang": {"H": [1.09, 1.1, 1.1], "N": [1.44]}, "height_over_the_clean_face's_outermost_heavy_atom_ang": 2.9, "binding_energy_eV": {"r²SCAN": 291.2, "HSE06": 291.21, "PBEsol": 291.17}, "shifts": [{"from": "free HfCp(NMe2)3's C bonded to 3 H and N", "eV": {"r²SCAN": 0.45, "HSE06": 0.45, "PBEsol": 0.44}, "initial-state_part_in_r²SCAN_eV": 1.32, "final-state_part_in_r²SCAN_eV": -0.87}], "in_r²SCAN": {"bader_charge_without_and_with_the_hole_e": [0.37, -0.74], "species'_gain_of_bader_electrons_with_the_hole": 0.11, "range_of_the_like_atoms'_initial-state_shifts_from_this_one_eV": [-0.05, 0.15], "correction_for_the_hole's_images_already_included_eV": 3.42}}, {"line": "Si 2p3/2", "atom": "Si7", "which_is": "surface Si bonded to 3 Si, and to N of the species", "atoms_like_it_with_itself": 1, "bond_lengths_ang": {"Si": [2.36, 2.37, 2.43], "species N": [1.71]}, "height_over_the_clean_face's_outermost_heavy_atom_ang": -1.4, "doubt": "Its energy was slow to settle, probably as electrons drifted into a level that the hole pulls down. So every functional's value may include some or all of that transfer, and a measured line may be split, or lie higher. ", "binding_energy_eV": {"r²SCAN": 106.03, "HSE06": 106.21, "PBEsol": 106.05}, "shifts": [{"from": "the substrate's own line", "eV": {"r²SCAN": 0.48, "HSE06": 0.49, "PBEsol": 0.41}, "initial-state_part_in_r²SCAN_eV": 0.07, "final-state_part_in_r²SCAN_eV": 0.41}], "in_r²SCAN": {"bader_charge_without_and_with_the_hole_e": [1.05, -0.21], "correction_for_the_hole's_images_already_included_eV": 2.87}}, {"line": "F 1s", "atom": "F8", "which_is": "surface F bonded to Hf of the species", "atoms_like_it_with_itself": 1, "bond_lengths_ang": {"species Hf": [1.99]}, "height_over_the_clean_face's_outermost_heavy_atom_ang": 0.7, "binding_energy_eV": {"r²SCAN": 689.91, "HSE06": 689.83, "PBEsol": 689.85}, "in_r²SCAN": {"bader_charge_without_and_with_the_hole_e": [-0.76, -0.01], "correction_for_the_hole's_images_already_included_eV": 3.18}}], "agreement_of_the_functionals": {"shifts_whose_sign_they_agree_on": 7, "shifts_whose_sign_they_disagree_on": 0, "their_mean_span": "0.07 eV, or 10% of the shifts' mean size"}, "clean_face's_top_atoms'_binding_energies_in_r²SCAN_eV": ["F bonded to Si, 0.0 Å deep: 691.65", "Si bonded to F and 3 Si, 1.5 Å deep: 106.64", "Si bonded to 4 Si, 2.7 Å deep: 105.44"], "structure": {"about": "In Å, with z along the outward normal. The atoms with lines are numbered, and the rest of the species and the slab's nearest atoms follow.", "cell_ang": [[10.872, 0.0, 0.0], [0.0, 10.872, 0.0], [0.0, 0.0, 26.0]], "atoms": ["Hf1 0.00 0.00 0.00", "N2 0.21 4.11 -2.30", "C3 1.25 4.15 -1.29", "N4 0.76 1.43 1.24", "C5 -1.37 -1.46 1.52", "C6 1.56 -2.83 0.39", "Si7 0.62 3.64 -3.90", "F8 0.03 0.97 -1.74", "C -1.64 -1.94 0.22", "C -1.88 -0.15 1.62", "C -2.45 0.20 0.37", "C -2.30 -0.91 -0.49", "H -1.36 -2.90 -0.19", "H -0.86 -2.00 2.31", "H -1.83 0.49 2.50", "H -2.92 1.14 0.11", "H -2.65 -0.97 -1.51", "C 2.55 -0.91 -0.65", "N 1.40 -1.43 0.08", "H 3.47 -0.99 -0.07", "H 2.70 -1.45 -1.60", "H 2.42 0.15 -0.89", "H 0.72 -3.20 0.98", "H 1.63 -3.43 -0.52", "H 2.48 -3.01 0.97", "C -0.02 2.57 1.69", "C 2.01 1.36 1.97", "H -0.96 2.65 1.14", "H -0.26 2.49 2.76", "H 0.53 3.51 1.55", "H 1.84 1.30 3.05", "H 2.59 0.49 1.67", "H 2.63 2.26 1.79", "C -1.13 4.06 -1.76", "H -1.30 3.14 -1.18", "H -1.30 4.93 -1.10", "H -1.88 4.11 -2.55", "H 1.27 3.24 -0.69", "H 1.09 5.01 -0.63", "H 2.24 4.28 -1.74", "F 2.88 1.62 -2.48", "Si -1.13 2.70 -5.15", "Si 1.56 5.40 -5.19", "Si 2.36 1.95 -3.97", "F 3.00 6.73 -2.49", "F -2.65 1.33 -2.53", "F 0.02 -1.52 -2.55", "F -5.16 -1.43 -2.49", "F -2.65 -3.88 -2.48", "Si -0.37 -0.85 -3.97", "Si -2.08 0.89 -3.97", "Si 3.37 6.33 -4.01", "F 5.45 4.24 -2.48", "Si -4.78 -1.82 -4.00", "Si 0.16 1.39 -6.62", "Si -3.06 -3.52 -4.00"]}, "run_times": ["the ground state of a slab in VASP, in PBEsol and then r²SCAN, with its answer to a field (118 atoms): 1,137 s on 16 vCPUs (AMD EPYC).", "the ground state of a slab in VASP, in PBEsol and then r²SCAN and then HSE06 (118 atoms): 1,048 s on 16 vCPUs (AMD EPYC).", "a core hole of a slab in VASP, in PBEsol and then r²SCAN, 8 runs (118 atoms): 333 to 508 s each on 16 vCPUs (AMD EPYC, Intel Xeon).", "a core hole of a slab in VASP, in PBEsol and then r²SCAN and then HSE06, 8 runs (118 atoms): 451 to 1,107 s each on 16 vCPUs (AMD EPYC, Intel Xeon).", "a core hole of a slab in VASP, in r²SCAN (118 atoms): 511 s on 16 vCPUs (AMD EPYC).", "a core hole of a slab in VASP, in r²SCAN and then HSE06 (118 atoms): 1,113 s on 16 vCPUs (AMD EPYC)."]}